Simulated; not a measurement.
{"formula": "La2Zn4Ga3Ge", "space_group": "P-4m2", "property": "electric field gradients and quadrupole couplings", "method": {"name": "r²SCAN", "program": "dft", "known_error": "In our tests on 74 crystals, 83 quadrupole couplings of various elements lay typically 10% from the measured ones, and within 25% four times in five, though small ones can be far off."}, "notes": ["The gradients are for atoms at rest. Vzz is the tensor's principal value of largest size. A coupling is the size of eQVzz/h, for the isotope's tabulated quadrupole moment Q (Stone, IAEA, INDC(NDS)-0833, 2021). A site's number counts its element's sites in the structure's order."], "caution": "Some of these results are doubtful; see the notes after them.", "values": {"sites": {"La": {"Vzz_1e21_V_per_m2": 4.93, "asymmetry": 0.5, "isotope": "139La", "quadrupole_coupling_size_MHz": 24.5, "highest_NQR_line_MHz": 5.12}, "Zn1": {"Vzz_1e21_V_per_m2": -3.01, "asymmetry": 0.0, "isotope": "67Zn", "quadrupole_coupling_size_MHz": 8.87, "highest_NQR_line_MHz": 2.66}, "Zn2": {"Vzz_1e21_V_per_m2": -3.45, "asymmetry": 0.0, "isotope": "67Zn", "quadrupole_coupling_size_MHz": 10.2, "highest_NQR_line_MHz": 3.05}, "Zn3": {"Vzz_1e21_V_per_m2": 1.45, "asymmetry": 0.48, "isotope": "67Zn", "quadrupole_coupling_size_MHz": 4.29, "highest_NQR_line_MHz": 1.24}, "Ga1": {"Vzz_1e21_V_per_m2": -9.71, "asymmetry": 0.0, "Vzz_axis": "along c", "isotope": "69Ga", "quadrupole_coupling_size_MHz": 40.2, "highest_NQR_line_MHz": 20.1}, "Ga2": {"Vzz_1e21_V_per_m2": 1.07, "asymmetry": 0.16, "Vzz_axis": "along c (towards a neighbouring Zn)", "isotope": "69Ga", "quadrupole_coupling_size_MHz": 4.41, "highest_NQR_line_MHz": 2.22}, "Ge": {"Vzz_1e21_V_per_m2": -9.6, "asymmetry": 0.0, "isotope": "73Ge", "quadrupole_coupling_size_MHz": 45.5, "highest_NQR_line_MHz": 7.58}}}, "structure": {"cell": {"a": 4.334, "c": 10.423}, "sites": [["La", "2g", 0, 0.5, 0.2487], ["Zn", "1a", 0, 0, 0], ["Zn", "1b", 0.5, 0.5, 0], ["Zn", "2g", 0, 0.5, 0.6329], ["Ga", "1c", 0.5, 0.5, 0.5], ["Ga", "2g", 0, 0.5, 0.8689], ["Ge", "1d", 0, 0, 0.5]], "relaxed_in": "r²SCAN", "starting_structure": "a calculated one from the Alexandria database"}, "ground_state": {"method": "r²SCAN", "program": "dft", "energy_above_hull_meV_per_atom": 29, "magnetic_order": "none"}, "notes_on_the_results": {"notes": ["By Löwdin's projections, Ga1's p orbital along the axis of Vzz holds 1.05 electrons, and the two across it 0.75 each on average; Ga2's p orbital along the axis of Vzz holds 1.03 electrons, and the two across it 1.02 each on average. These counts move charge from anions to cations, so they compare only between sites with like neighbours, and to about 0.03 electron. In our tests such counts followed large changes of a gradient, but not always those of about 10%.", "At La, Zn1, Zn2, Zn3 and Ge, a coarser mesh of k-points may change the gradient by up to a quarter, or by 0.04 × 10²¹ V/m² where it is small."]}, "run_times": {"this_property": ["r²SCAN single point with electric field gradients (10 atoms, 2,000 k-points): 35 s on 16 vCPUs (AMD EPYC).", "r²SCAN single point with electric field gradients (10 atoms, 968 k-points): 61 s on 4 vCPUs (AMD EPYC).", "r²SCAN single point (10 atoms, 432 k-points): 40 s on 4 vCPUs (AMD EPYC).", "Together these used 16 vCPU-minutes."]}}